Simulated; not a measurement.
{"formula": "Ba3S4I2", "space_group": "C2/c", "property": "point defect", "of": {"defect": "interstitial H"}, "method": {"name": "DD-RSH-CAM supercell at one k-point, with the atoms held where r²SCAN+rVV10 left them after a search in PBEsol, and corrected for its size", "program": "VASP 6.6.1, with our DFT code for the band gap and the permittivities, and pydefect 0.10.1 for the correction"}, "notes": ["Charges from +1 to −1 were calculated, in a supercell of 54 atoms whose images lie 10.1 Å apart. There, at one mean-value k-point, away from Γ, VASP relaxed twelve defect structures with PBEsol, and then, with r²SCAN+rVV10, the best at each charge that the defect held. A relaxation stops, often at its first step in the second functional, once it is predicted to gain under 4 meV more in the first or 8 meV in the second, and that gain is counted. One that runs out of steps may have up to 50 meV left. The size correction (after Kumagai and Oba) uses a static permittivity of 8.4 to 9.7 by axis.", "VASP then ran DD-RSH-CAM on three of the defect's structures and on the perfect cell, with the atoms held. Those are the states that were stable in r²SCAN or might become so, and the hybrid hasn't tested any other charge. The valence-band top is the perfect cell's highest level, moved by r²SCAN's step from its k-point to the true top, and the gap of 4.1 eV is DD-RSH-CAM's by our DFT code. These values leave out spin–orbit coupling, which hardly changes the ground state's gap. DD-RSH-CAM's share of exact exchange falls from 100% at short range to 22% at long range, which is the inverse of the crystal's electronic permittivity, and is half way between at 0.4 Å.", "Only its likeliest places were calculated, so a lower one may have been missed. Only the nearest neighbours are listed, so longer bonds may be left out.", "The remaining notes are on the crystal's structure and ground state.", "The gap in r²SCAN+rVV10 is typically 20 to 30% too narrow, by our tests."], "values": {"host_band_gap_eV": 4.12, "stable_charges": [1, -1], "transition_levels": [{"charges": "+1/-1", "above_valence_band_eV": 1.75, "below_conduction_band_eV": 2.37}]}, "structure": {"cell": {"a": 14.568, "b": 10.126, "c": 8.216, "beta": 101.91}, "sites": [["Ba", "4e", 0, 0.1776, 0.25], ["Ba", "8f", 0.1725, 0.4114, 0.7408], ["S", "8f", 0.0335, 0.4078, 0.9959], ["S", "8f", 0.2014, 0.2901, 0.4001], ["I", "8f", 0.1328, 0.0983, 0.9239]], "relaxed_in": "r²SCAN+rVV10", "starting_structure": "a calculated one from the Open Quantum Materials Database"}, "ground_state": {"method": "r²SCAN+rVV10", "program": "our DFT code", "energy_above_hull_meV_per_atom": 0, "magnetic_order": "none"}, "notes_on_the_results": {"notes": ["As the Fermi level rises through the gap, the defect's charge goes from +1 to −1. (+1/−1) lies 1.75 eV above the valence-band top and 2.37 eV below the conduction-band bottom. It takes more than one electron at once (negative U), and there the charge 0 lies 0.27 eV higher.", "Counting from the valence-band top, the study from r²SCAN+rVV10's energies, in HSE06's gap of 3.3 eV, has (+1/−1) at 1.18 eV. That puts (+1/−1) 2.07 eV below HSE06's conduction-band bottom.", "At a charge of +1, it has 1 S at 1.40 Å. At a charge of −1, it has 1 S at 1.37 Å."], "on_the_method": {"known_error": "This sort of defect wasn't checked systematically, but donors' levels deeper than 0.1 eV were 0.4 eV from measured ones on average, and anion vacancies' 0.2 eV."}}, "run_times": {"this_property": ["Our DFT code, r²SCAN DFPT permittivity and Born charges with their ground state (18 atoms, 30 k-points, further k-points of its own for the field's response): 23 s on 16 vCPUs (AMD EPYC).", "Our DFT code, RPA@r²SCAN dielectric matrix at one q-point with its ground state (18 atoms, 1 k-point, 2,474 empty bands, 100 eV screening cutoff): 76 s on 16 vCPUs (AMD EPYC).", "Our DFT code, DD-RSH-CAM single point (18 atoms, 18 k-points): 88 s on 32 vCPUs (AMD EPYC).", "Our DFT code, DD-RSH-CAM's screened stand-in single point with band energies (18 atoms, 18 k-points, bands at 2 k-points): 2.1 min on 32 vCPUs (AMD EPYC).", "Our DFT code, r²SCAN single point (18 atoms, 18 k-points): 14 s on 4 vCPUs (AMD EPYC).", "Our DFT code, r²SCAN single point (18 atoms, 72 k-points): 11 s on 16 vCPUs (AMD EPYC).", "Our DFT code, r²SCAN single point with band energies, 3 runs (18 atoms, 18 k-points): from 10 s (bands at 17 k-points) to 17 s (bands at 68 k-points) on 16 vCPUs (AMD EPYC), summing to 41 s.", "Our DFT code, HSE06 single point with band energies (18 atoms, 18 k-points, bands at 2 k-points): 2.5 min on 32 vCPUs (AMD EPYC).", "Our DFT code, r²SCAN single point with band energies (18 atoms, 36 k-points, bands at 4 k-points): 23 s on 4 vCPUs (AMD EPYC).", "Our DFT code, r²SCAN DFPT Γ-point phonons, permittivity and Born charges with their ground state (18 atoms, 30 k-points, further k-points of its own for the field's response): 71 s on 16 vCPUs (AMD EPYC).", "pydefect, finite-size charge corrections, 14 runs: 2 to 3 s each on 4 vCPUs (AMD EPYC), summing to 30 s.", "Its runs, timed or not, include those on the perfect crystal, and the semilocal search for the defect's structures."]}}